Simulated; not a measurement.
{"formula": "LaEuRu4Si4", "space_group": "P4/mmm", "property": "magnetic ground state among collinear orders", "method": {"name": "r²SCAN", "program": "dft", "known_error": "On compounds whose moments are Eu's in our tests, it told rightly whether a magnet has a net moment or is an antiferromagnet in 40 of 65, gave a net moment to 25 of the 51 antiferromagnets, and gave moments to all 6 that have no magnetic order. Its competing phases and elements may have used any of our builds. Put on one zero, their energies agreed within 0.13 meV per atom in nine of ten, but about one magnetic run in fifty ended in another state."}, "notes": ["The moments are spins alone, and a site's is that within a sphere whose radius is about 0.4 of its atom's shortest bond.", "The polarisation is averaged over about 0.1 eV.", "Eu's filled 4f levels lie too high, and can add states of one spin at the Fermi level, so the polarisation may be far too large.", "r²SCAN puts Eu's filled 4f levels too high, which narrows the gap of a compound of divalent Eu or closes it, and its volume can be 5% too small. It also binds trivalent Eu too weakly, by about 0.6 eV for each Eu atom beyond its usual error, in our test against measurement.", "r²SCAN can choose the wrong magnetic order in a metal."], "caution": "Some of these results are doubtful; see the notes after them.", "values": {"magnetic_order": "ferromagnetic", "kind_of_order_is_decided_in_this_method": false, "net_moment_μB_per_formula_unit": 6.94, "magnetisation_T": 0.46, "site_moments_μB": {"Eu": 6.69}, "spin_polarisation_at_fermi_level_percent": 30, "list_of_orders": [{"order": "spins opposed in half of the Eu–Eu pairs at 4.22 Å and all at 9.92 Å", "energy_meV_per_magnetic_atom": -0.9}, {"order": "parallel spins", "energy_meV_per_magnetic_atom": 0}, {"order": "spins opposed in half of the Eu–Eu pairs at 4.22 Å and none at 9.92 Å", "energy_meV_per_magnetic_atom": 1.5}, {"order": "spins opposed in all of the Eu–Eu pairs at 4.22 Å and none at 9.92 Å", "energy_meV_per_magnetic_atom": 2.8}]}, "structure": {"cell": {"a": 4.219, "c": 9.921}, "sites": [["La", "1a", 0, 0, 0], ["Eu", "1d", 0.5, 0.5, 0.5], ["Ru", "4i", 0, 0.5, 0.2513], ["Si", "2g", 0, 0, 0.3612], ["Si", "2h", 0.5, 0.5, 0.143]], "relaxed_in": "r²SCAN", "starting_structure": "a guess, made by putting other elements into another crystal's structure, and relaxing or resizing it with learned potentials"}, "ground_state": {"method": "r²SCAN", "program": "dft", "energy_above_hull_meV_per_atom": 3}, "notes_on_the_results": {"notes": ["By their coarse meshes of k-points, the list's energies can be several meV off.", "The magnetic order is undecided, since the lowest states are too close to rank with confidence. One of them has opposed spins and no net moment, and the values are for another.", "This is the lowest state found from six collinear starts. The list's distances and energies, per Eu, are from rougher runs with fewer k-points, on the structure relaxed from parallel spins. With the full k-points, and relaxed only where that promised a gain, the best other state lies 0.4 meV per Eu higher. The list leaves out further states, from +3.9 up."]}}